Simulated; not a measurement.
{"formula": "Sr3MgGe2O8", "space_group": "P-3m1", "property": "phonon spectrum", "method": {"name": "harmonic phonons by finite displacements in r²SCAN", "program": "Our DFT code for the forces and phonopy 4.13 for the interpolation, with our own scripts for the force constants and sums", "known_error": "In our tests of r²SCAN, 11 of 136 crystals with a measured structure had an imaginary mode, and in 7 crystals whose lowest mode was at 20i to 73i cm⁻¹, VASP's lay within 9 cm⁻¹ of it."}, "notes": ["The force constants are from frozen waves at 4 distinct wavevectors, on a superlattice that is at least 11 Å across.", "The LO–TO splitting is from Born charges and ε∞ found by perturbation theory in our DFT code with r²SCAN.", "The optical frequencies at Γ are without the shift of the longitudinal modes.", "The zone's boundary is listed only where a wave doubles the cell.", "The dispersion's lines are in the reciprocal axes of the conventional cell, and run from Γ up to the wave that doubles the primitive cell. A point with * is interpolated, which is least sure for the lowest branches, and can make a real mode imaginary. At ζ = 0 the longitudinal modes have their shift for that direction.", "A negative frequency is an imaginary one.", "The remaining notes are on the crystal's structure and ground state.", "The gap in r²SCAN is typically 20 to 30% too narrow, by our tests."], "caution": "Some of these results are doubtful; see the notes after them.", "values": {"has_imaginary_modes": true, "most_imaginary_frequency_cm-1": -92, "most_imaginary_at": "A", "highest_frequency_cm-1": 928, "optical_frequencies_at_gamma_cm-1": [-78, -78, -41, 64, 64, 108, 108, 109, 109, 113, 121, 133, 133, 137, 157, 157, 209, 253, 277, 277, 305, 305, 328, 328, 356, 362, 367, 367, 369, 369, 439, 719, 719, 742, 742, 810, 839, 849, 871], "highest_longitudinal_frequency_at_gamma_cm-1": 928, "frequencies_at_zone_boundary_cm-1": {"A": [-92, -92, -42, 59, 59, 81, 81, 94, 94, 118, 118, 121, 121, 122, 130, 166, 173, 173, 173, 189, 246, 281, 281, 290, 290, 334, 334, 347, 361, 361, 374, 374, 415, 477, 719, 719, 742, 742, 832, 835, 853, 927], "M": [-58, -5, 12, 74, 90, 92, 93, 100, 111, 114, 118, 125, 145, 147, 167, 190, 205, 216, 219, 222, 224, 243, 260, 304, 309, 310, 322, 324, 359, 394, 395, 400, 404, 449, 721, 742, 767, 787, 810, 839, 853, 859], "L": [-49, 46, 65, 70, 85, 94, 104, 104, 108, 123, 125, 142, 142, 156, 188, 189, 193, 198, 217, 223, 223, 272, 278, 284, 306, 310, 314, 337, 349, 357, 387, 402, 417, 440, 720, 743, 773, 784, 799, 834, 865, 875]}, "dispersion_cm-1": {"(ζ, 0, 0)": {"ζ = 0": [-78, -41, -25, 0, 0, 0, 64, 64, 108, 109, 109, 113, 121, 125, 133, 137, 157, 157, 181, 209, 253, 277, 291, 305, 305, 328, 356, 362, 366, 367, 369, 369, 427, 439, 719, 719, 742, 808, 810, 839, 849, 871], "ζ = 1/4*": [-70, 35, 51, 54, 61, 67, 94, 100, 108, 112, 114, 126, 127, 134, 153, 160, 172, 176, 185, 214, 236, 270, 273, 306, 317, 326, 330, 335, 358, 371, 391, 395, 417, 445, 720, 738, 742, 803, 809, 840, 850, 866], "ζ = 1/2": [-58, -5, 12, 74, 90, 92, 93, 100, 111, 114, 118, 125, 145, 147, 167, 190, 205, 216, 219, 222, 224, 243, 260, 304, 309, 310, 322, 324, 359, 394, 395, 400, 404, 449, 721, 742, 767, 787, 810, 839, 853, 859]}, "(ζ, ζ, 0)": {"ζ = 0": [-78, -41, -25, 0, 0, 0, 64, 64, 108, 109, 109, 113, 121, 125, 133, 137, 157, 157, 181, 209, 253, 277, 291, 305, 305, 328, 356, 362, 366, 367, 369, 369, 427, 439, 719, 719, 742, 808, 810, 839, 849, 871], "ζ = 1/3*": [-33, -27, -27, 83, 91, 91, 108, 108, 108, 126, 133, 133, 160, 167, 174, 174, 192, 215, 215, 219, 220, 220, 283, 283, 297, 324, 324, 341, 379, 379, 380, 386, 436, 436, 733, 733, 772, 796, 796, 839, 856, 856], "ζ = 1/2": [-58, -5, 12, 74, 90, 92, 93, 100, 111, 114, 118, 125, 145, 147, 167, 190, 205, 216, 219, 222, 224, 243, 260, 304, 309, 310, 322, 324, 359, 394, 395, 400, 404, 449, 721, 742, 767, 787, 810, 839, 853, 859]}, "(0, 0, ζ)": {"ζ = 0": [-78, -78, -41, 0, 0, 0, 64, 64, 108, 108, 109, 109, 121, 132, 133, 133, 137, 157, 157, 248, 253, 277, 277, 305, 305, 328, 328, 357, 367, 367, 369, 369, 439, 465, 719, 719, 742, 742, 829, 839, 849, 928], "ζ = 1/4*": [-86, -86, -41, 37, 37, 77, 77, 85, 100, 100, 114, 114, 122, 127, 127, 139, 159, 165, 165, 219, 258, 279, 279, 297, 297, 333, 333, 351, 362, 362, 373, 373, 426, 473, 719, 719, 742, 742, 830, 838, 851, 927], "ζ = 1/2": [-92, -92, -42, 59, 59, 81, 81, 94, 94, 118, 118, 121, 121, 122, 130, 166, 173, 173, 173, 189, 246, 281, 281, 290, 290, 334, 334, 347, 361, 361, 374, 374, 415, 477, 719, 719, 742, 742, 832, 835, 853, 927]}}, "density_of_states": {"bin_width_cm-1": 50, "percent_of_modes": [3, 10, 17, 10, 7, 7, 10, 8, 5, 0, 0, 0, 0, 0, 6, 4, 5, 4, 0], "percent_imaginary": 3.2}, "mean_frequency_cm-1": null, "zero_point_energy_meV_per_atom": null, "vibrational_entropy_J_per_K_mol_atoms": null, "isochoric_heat_capacity_J_per_K_mol_atoms": null}, "structure": {"cell": {"a": 5.572, "c": 7.047}, "sites": [["Sr", "1a", 0, 0, 0], ["Sr", "2d", "1/3", "2/3", 0.354], ["Mg", "1b", 0, 0, 0.5], ["Ge", "2d", "1/3", "2/3", 0.7865], ["O", "2d", "1/3", "2/3", 0.0288], ["O", "6i", 0.1674, 0.8326, 0.6825]], "relaxed_in": "r²SCAN", "starting_structure": "a calculated one from the Alexandria database"}, "ground_state": {"method": "r²SCAN", "program": "our DFT code", "energy_above_hull_meV_per_atom": 19, "magnetic_order": "none"}, "notes_on_the_results": {"notes": ["There are imaginary modes at 4 of the 4 wavevectors that were calculated. The lowest calculated mode is 92i cm⁻¹ at A. It has 66% of its kinetic energy on O and 34% on Sr, and moves the atoms mostly perpendicular to c. O moves furthest. So the crystal would distort at 0 K, unless zero-point motion prevents it. Heat can make such a structure stable, which harmonic phonons can't show.", "The sums over the modes don't count as values, since they need every mode to be real. With every imaginary mode, which is 3.2% of all, taken as a real one of the same size, the sums over the zone give a mean frequency of 323 cm⁻¹, a zero-point energy of 60.1 meV per atom, and at 298 K an entropy of 25.5 and a heat capacity of 19.7 J/(K·mol of atoms). The lowest gap in the spectrum runs from 477 to 719 cm⁻¹.", "The remaining notes are on the crystal's structure and ground state.", "Another structure of this formula, one built by analogy with a form of Sr₃MgSi₂O₈, in space group C2/c, lies 19 meV per atom below the crystal."]}, "run_times": {"this_property": ["Our DFT code, r²SCAN single point, 15 runs (14 atoms, 4×4×4 k-mesh): 9 to 23 s each on 4 vCPUs (Intel Xeon), summing to 4.5 min.", "Our DFT code, r²SCAN single point, 34 runs (28 atoms, 32 k-points): 6 to 21 s each on 16 vCPUs, summing to 8.3 min.", "Our DFT code, r²SCAN DFPT permittivity and Born charges with their ground state (14 atoms, 4×4×4 k-mesh, further k-points of its own for the field's response): 7 s on 16 vCPUs (AMD EPYC).", "phonopy, phonon spectrum and thermal properties from given force constants (14 atoms): 4 s on 4 vCPUs (AMD EPYC).", "phonopy, phonon density of states from given force constants (14 atoms): 2 s on 4 vCPUs (AMD EPYC).", "phonopy, phonon dispersion from given force constants (14 atoms): 1 s on 4 vCPUs (AMD EPYC).", "Together these used 2.5 vCPU-hours."]}}